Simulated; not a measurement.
{"formula": "Ag2Mg3F8", "space_group": "C2/m", "property": "elastic stiffness", "method": {"name": "r²SCAN, from the stresses under strains of about 1% with the atoms relaxed, at 0 K", "program": "dft", "known_error": "In our tests of r²SCAN on semiconductors and insulators without moments, the bulk modulus was typically 6% from the measured one (167 crystals), and the shear modulus 4%, mostly too high (57)."}, "notes": ["The constants are the independent ones, in Voigt's notation, with x along a and y in the plane of a and b.", "The first three moduli are a polycrystal's, as Hill's means of Reuss's and Voigt's bounds, and they give the sound speeds and the Debye temperature. The hydrostatic bulk modulus is a single crystal's, in the limit of zero pressure. The minimum conductivity is Cahill's estimate of what vibrations alone would carry in the same solid fully disordered, at high temperature, and isn't the crystal's.", "An elastically stable crystal can still have unstable vibrations.", "The remaining notes are on the crystal's structure and ground state.", "r²SCAN puts Cu's and Ag's filled d levels too high, so such a compound's gap is typically 1 to 2 eV too narrow, and can close."], "caution": "The crystal's structure or ground state is in some doubt; see the notes after the results.", "structure": {"cell": {"a": 11.486, "b": 6.135, "c": 5.23, "beta": 71.46}, "sites": [["Ag", "4i", 0.2755, 0, 1.1605], ["Mg", "2a", 0, 0, 0], ["Mg", "4h", 0, 0.2594, 0.5], ["F", "4i", 0.0916, 0, 0.6008], ["F", "4i", 0.3984, 0, 0.4462], ["F", "8j", 0.0969, 0.2212, 0.1163]], "relaxed_in": "r²SCAN", "starting_structure": "a calculated one from the Alexandria database"}, "values": {"bulk_modulus_GPa": 63.8, "shear_modulus_GPa": 16.8, "young_modulus_GPa": 46.3, "poisson_ratio": 0.38, "elastically_stable": true, "elastic_constants_GPa": {"C11": 87.5, "C12": 41.5, "C13": 54.3, "C22": 106, "C23": 49.5, "C33": 101, "C44": 21.6, "C55": 17.2, "C66": 7.0, "C15": 4.9, "C25": 0.0, "C35": 12.0, "C46": 0.4}, "density_g_per_cm3": 4.19, "hydrostatic_bulk_modulus_GPa": 62.7, "bulk_modulus_bounds_GPa": [62.7, 64.9], "shear_modulus_bounds_GPa": [14.5, 19.1], "universal_anisotropy_index": 1.6, "bulk_over_shear_modulus": 3.8, "young_moduli_along_x_y_z_GPa": [55.5, 75.6, 55.1], "linear_compressibilities_along_x_y_z_per_TPa": [6.59, 4.69, 4.68], "longitudinal_sound_speed_km_per_s": 4.54, "transverse_sound_speed_km_per_s": 2.0, "mean_sound_speed_km_per_s": 2.26, "debye_temperature_K": 283, "minimum_lattice_thermal_conductivity_W_per_m_K": 0.84}, "ground_state": {"method": "r²SCAN", "program": "dft", "energy_above_hull_meV_per_atom": 64, "magnetic_order": "none"}, "notes_on_the_results": {"notes": ["The remaining notes are on the crystal's structure and ground state.", "The crystal's relaxation moved far from the starting structure."]}, "run_times": {"this_property": ["r²SCAN relaxation in a fixed cell for the elastic constants, 9 runs (13 atoms, 120 k-points): from 6 s (1 step) to 16 s (4 steps) on 16 vCPUs (AMD EPYC), summing to 1.8 min."]}}